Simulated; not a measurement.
{"formula": "AgCuGa2O4", "space_group": "P-6m2", "property": "point defect", "of": {"defect": "N on O's site", "site": ["O", "2g", 0, 0, 0.1763]}, "method": {"name": "DD-RSH-CAM supercell at one k-point, with the atoms held where r²SCAN left them after a search in PBEsol, and corrected for its size", "program": "VASP 6.6.1, with our DFT code for the band gap and the permittivities, and pydefect 0.10.1 for the correction", "known_error": "Four deep acceptors' levels were 0.4 to 1.2 eV deeper than measured."}, "notes": ["Charges from +1 to −1 were calculated, in a supercell of 96 atoms whose images lie 10.3 Å apart. There, at one mean-value k-point, away from Γ, VASP relaxed nine defect structures with PBEsol, and then, with r²SCAN, the best at each charge that the defect held. A relaxation stops, often at its first step in the second functional, once it is predicted to gain under 4 meV more in the first or 8 meV in the second, and that gain is counted. One that runs out of steps may have up to 50 meV left. The size correction (after Kumagai and Oba) uses a static permittivity of 7.6 to 11.6 by axis. Of two sites it is on the one that is lowest at a charge of −1, by 0.10 eV in PBEsol. Its other charges were started only there, and on another site its levels may differ.", "Only the nearest neighbours are listed, so longer bonds may be left out.", "The remaining notes are on the crystal's structure and ground state.", "r²SCAN binds monovalent Cu in oxides too weakly against divalent Cu and the metal, by about 0.1 eV for each Cu atom in our test against measurement. So it makes Cu₂O unstable against CuO and Cu, though the real one is stable.", "r²SCAN puts Cu's and Ag's filled d levels too high, so such a compound's gap is typically 0.8 to 1.5 eV too narrow, and can close."], "caution": "Some of these results are doubtful; see the notes after them.", "values": {"host_band_gap_eV": 2.28, "stable_charges": [0, -1], "transition_levels": [{"charges": "0/-1", "above_valence_band_eV": null, "below_conduction_band_eV": null}]}, "structure": {"cell": {"a": 2.976, "c": 11.924}, "sites": [["Ag", "1a", 0, 0, 0], ["Cu", "1d", "1/3", "2/3", 0.5], ["Ga", "2i", "2/3", "1/3", 0.2605], ["O", "2g", 0, 0, 0.1763], ["O", "2h", "1/3", "2/3", 0.3449]], "relaxed_in": "r²SCAN", "starting_structure": "a calculated one from the Open Quantum Materials Database"}, "ground_state": {"method": "r²SCAN", "program": "our DFT code", "energy_above_hull_meV_per_atom": 31, "magnetic_order": "none"}, "notes_on_the_results": {"notes": ["VASP then ran DD-RSH-CAM on two of the defect's structures and on the perfect cell, with the atoms held. Those are the states that were stable in r²SCAN or might become so, and the hybrid hasn't tested any other charge. The valence-band top is the perfect cell's highest level, moved by r²SCAN's step from its k-point to the true top, and the gap of 2.3 eV is DD-RSH-CAM's by our DFT code. DD-RSH-CAM's share of exact exchange falls from 100% at short range to 18% at long range, which is the inverse of the crystal's electronic permittivity, and is half way between at 0.3 Å. In our tests DD-RSH-CAM gives Cu₂O its measured gap, but makes those of CuCl, CuBr and CuI 0.5 to 0.8 eV too wide.", "A carrier that is widely spread in r²SCAN isn't shown to be localised in the hybrid. In so small a cell its exchange with itself and the size correction then make its level too deep, so that isn't settled. In our tests such acceptors came out 0.15 to 0.35 eV deeper than measured.", "As the Fermi level rises through the gap, the defect's charge goes from 0 to −1. (0/−1) isn't settled, and came out 1.73 eV above the valence-band top and 0.55 eV below the conduction-band bottom. No positive state was found to be stable in the gap.", "Counting from the valence-band top, the study from r²SCAN's energies, in HSE06's gap of 1.6 eV, has (0/−1) not settled.", "At a charge of −1, it has 3 Ga at 1.95 Å and 1 Ag at 2.03 Å, where O had 3 Ga at 1.99 Å and 1 Ag at 2.10 Å. At a charge of 0, with one unpaired electron and 66% of the atoms' spin on five Cu, it has 3 Ga at 1.95 Å and 1 Ag at 2.03 Å, where O had 3 Ga at 1.99 Å and 1 Ag at 2.10 Å."]}, "run_times": {"this_property": ["Our DFT code, r²SCAN DFPT permittivity and Born charges with their ground state (8 atoms, 363 k-points, further k-points of its own for the field's response): 15 s on 16 vCPUs (AMD EPYC).", "Our DFT code, RPA@r²SCAN dielectric matrix at one q-point with its ground state (8 atoms, 9 k-points, 821 empty bands, 150 eV screening cutoff): 13 s on 4 vCPUs (AMD EPYC).", "Our DFT code, DD-RSH-CAM single point (8 atoms, 243 k-points): 43 s on 16 vCPUs (Intel Xeon).", "Our DFT code, DD-RSH-CAM's screened stand-in single point with band energies (8 atoms, 243 k-points, bands at 4 k-points): 67 s on 16 vCPUs (AMD EPYC).", "Our DFT code, r²SCAN single point (8 atoms, 128 k-points): 8 s on 4 vCPUs (AMD EPYC).", "Our DFT code, HSE06 single point with band energies (8 atoms, 243 k-points, bands at 4 k-points): 70 s on 16 vCPUs (AMD EPYC).", "Our DFT code, r²SCAN single point with band energies (8 atoms, 300 k-points, bands at 4 k-points): 6 s on 4 vCPUs (AMD EPYC).", "Our DFT code, r²SCAN DFPT Γ-point phonons, permittivity and Born charges with their ground state (8 atoms, 363 k-points, further k-points of its own for the field's response): 34 s on 16 vCPUs (AMD EPYC).", "pydefect, finite-size charge corrections, 9 runs: 2 to 3 s each on 4 vCPUs (AMD EPYC), summing to 26 s.", "Its runs, timed or not, include those on the perfect crystal, and the semilocal search for the defect's structures."]}}